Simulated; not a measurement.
{"formula": "FrAuS", "space_group": "Cmcm", "property": "Mössbauer parameters", "of": {"nucleus": "197Au"}, "method": {"name": "r²SCAN+rVV10", "program": "dft", "known_error": "Those of linear gold(I) were 11 to 38% too small, and those of square-planar gold(III) up to 1.9 mm/s off, most of all where the measured one is near zero."}, "notes": ["Spin–orbit coupling is left out, which can move the gradients at and beside Au. In our tests it moved some heavy elements' by next to nothing, and Bi's in Bi₂Se₃ by over half.", "The line was fitted to shifts from −1.47 to +2.45 mm/s, so one outside that range may be further off.", "The remaining notes are on the crystal's structure and ground state.", "Nearly all the compounds of Fr from which the hull is built are copies of like elements' compounds, so a missing competing phase is likelier than usual.", "The gap in r²SCAN+rVV10 is typically 20 to 30% too narrow, by our tests.", "With spin–orbit coupling a gap in r²SCAN+rVV10 is usually too narrow, so it needn't be nearer the real one than the gap without."], "values": {"sites": {"Au": {"isomer_shift_mm_per_s": null, "quadrupole_splitting_mm_per_s": -6.02, "Vzz_1e21_V_per_m2": -56.6, "asymmetry": 0.13, "Vzz_axis": "towards a neighbouring S"}}}, "structure": {"cell": {"a": 7.082, "b": 8.55, "c": 6.735}, "sites": [["Fr", "4c", 0, 0.375, 0.25], ["Au", "4a", 0, 0, 0], ["S", "4c", 0, 0.8133, 0.25]], "relaxed_in": "r²SCAN+rVV10", "starting_structure": "a guess, made by putting other elements into another crystal's structure, with its cell estimated from like compounds, by learned potentials and a fit to DFT's volumes"}, "ground_state": {"method": "r²SCAN+rVV10", "program": "dft", "energy_above_hull_meV_per_atom": 0, "magnetic_order": "none"}, "notes_on_the_results": {"notes": ["The parameters are for atoms at rest. Velocities are for the γ ray of 77.3 keV. The splitting has the sign of eQVzz, for the ground level's tabulated quadrupole moment Q of +547 mb (Stone, IAEA, INDC(NDS)-0833, 2021).", "At Au the isomer shift comes out as +3.44 mm/s.", "By Löwdin's projections in the DFT code, Au's d orbitals hold 9.70 electrons, and dxy + dx²−y² − (dxz + dyz)/2 − dz² is +0.26, with z along the axis of Vzz. These counts move charge from anions to cations, so they compare only between sites with like neighbours, and to about 0.03 electron. A positive imbalance makes Vzz more positive, but uneven p orbitals, which aren't counted, often outweigh it.", "The isomer shift is against a source in Pt, from the density at the nucleus by a straight line that is fitted to the measured shifts of 12 sites. It misses those by nearly a fifth of their range, so the shift isn't given as a value."]}, "run_times": {"this_property": ["r²SCAN+rVV10 single point with electric field gradients (6 atoms, 192 k-points): 16 s on 4 vCPUs (Intel Xeon).", "r²SCAN+rVV10 single point (6 atoms, 192 k-points): 18 s on 4 vCPUs (Intel Xeon).", "Together these used 2.3 vCPU-minutes."]}}